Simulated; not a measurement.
{"formula": "C17H11MnN5S2", "space_group": "C2/c", "property": "magnetic ground state among collinear orders", "method": {"name": "r²SCAN+rVV10", "program": "dft", "known_error": "On insulators without a U in our tests, it told rightly whether a magnet has a net moment or is an antiferromagnet in 124 of 135, missed measured ordered moments by 0.4 μB on average, and gave an order to 9 of 22 that really have none. Its competing phases and elements may have used any of our builds. Put on one zero, their energies agreed within 0.13 meV per atom in nine of ten, but about one magnetic run in fifty ended in another state."}, "notes": ["The moments are spins alone, and a site's is that within a sphere whose radius is about 0.4 of its atom's shortest bond.", "Without a U, the gap in r²SCAN+rVV10 of a compound with moments on an open d shell can be several times too narrow."], "caution": "Some of these results are doubtful; see the notes after them.", "values": {"magnetic_order": "ferromagnetic", "kind_of_order_is_decided_in_this_method": false, "net_moment_μB_per_formula_unit": 5.0, "magnetisation_T": 0.14, "site_moments_μB": {"Mn": 3.9}, "list_of_orders": [{"order": "spins opposed in all of the Mn–Mn pairs at 7.78 Å and none at 7.96 Å", "energy_meV_per_magnetic_atom": -0.7}, {"order": "spins opposed in half of the Mn–Mn pairs at 7.78 Å and half at 7.96 Å", "energy_meV_per_magnetic_atom": -0.6}, {"order": "spins opposed in none of the Mn–Mn pairs at 7.78 Å and all at 7.96 Å", "energy_meV_per_magnetic_atom": -0.5}, {"order": "spins opposed in all of the Mn–Mn pairs at 7.78 Å and half at 7.96 Å", "energy_meV_per_magnetic_atom": -0.4}, {"order": "parallel spins", "energy_meV_per_magnetic_atom": 0}]}, "structure": {"cell": {"a": 13.15, "b": 9.478, "c": 14.428, "beta": 111.81}, "sites": [["Mn", "4e", 0, 0.1543, 0.25], ["C", "4e", 0, 0.6357, 0.25], ["C", "8f", 0.0462, 0.1442, 0.8363], ["C", "8f", 0.0469, 0.2911, 0.8392], ["C", "8f", 0.0934, 0.0535, 0.9252], ["C", "8f", 0.1213, 0.1758, 0.4836], ["C", "8f", 0.132, 0.3728, 0.1738], ["C", "8f", 0.1454, 0.1064, 0.0212], ["C", "8f", 0.1739, 0.1314, 0.5815], ["C", "8f", 0.1865, 0.0126, 0.1002], ["N", "4e", 0, 0.9257, 0.25], ["N", "8f", 0.0825, 0.0861, 0.4073], ["N", "8f", 0.1028, 0.2874, 0.2182], ["H", "4e", 0, 0.5214, 0.25], ["H", "8f", 0.0823, 0.3478, 0.9091], ["H", "8f", 0.1086, 0.2871, 0.4652], ["H", "8f", 0.1541, 0.219, 0.0343], ["H", "8f", 0.2042, 0.2082, 0.641], ["H", "8f", 0.2269, 0.0517, 0.1758], ["S", "8f", 0.174, 0.4883, 0.1144]], "relaxed_in": "r²SCAN+rVV10", "starting_structure": "a measured one from the Crystallography Open Database"}, "ground_state": {"method": "r²SCAN+rVV10", "program": "dft", "energy_above_hull_meV_per_atom": 212}, "notes_on_the_results": {"notes": ["By their coarse meshes of k-points, the list's energies can be several meV off.", "Its volume ends 7% smaller than in the measured structure from which it began. The calculation leaves out thermal and zero-point expansion.", "The magnetic order is undecided, since the lowest states are too close to rank with confidence. One of them has opposed spins and no net moment, and the values are for another. The spins lie 7.8 Å or more apart and hardly couple, so they would be paramagnetic at all but the lowest temperatures.", "No state is clearly lower than this one, of those found from nine collinear starts. The list's distances and energies, per Mn, are from rougher runs with fewer k-points, on the structure relaxed from parallel spins. With the full k-points, and relaxed only where that promised a gain, the best other state lies 0.7 meV per Mn lower. That is so slight that parallel spins are shown by convention. The gap depends on the order: in r²SCAN+rVV10 and on the same k-points, another state, with opposed spins and no net moment, has a gap that is 0.14 eV wider. The list leaves out further states, from −0.3 up."]}}